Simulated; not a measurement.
{"fragment": "C2H4", "formula": "C2H4", "covered_by": "O*, 9 in the cell, or 8.0 a nm²", "face": "Mo(110)", "about": "Part of a network of reactions for the thermal atomic layer deposition of Mo on itself. The slab was cut from the crystal at rev-vdW-DF2's lattice (a = 3.149 Å), and is 6.7 Å thick, with its lowest 50% of atoms held. In rev-vdW-DF2's tests of this slab with Cl, CO and an adatom, a finer k-mesh than the energies' moved an energy of adsorption by up to 0.03 eV (1.5%), a wider cell (where the site was the same) by 0.02 eV (0.8%), and more held layers by 0.02 eV (0.9%), where the percentages are of those energies' mean size. ", "method": "Plane-wave PAW DFT in our DFT code. rev-vdW-DF2 made the structures and vibrations, from starts that learned potentials proposed, and r²SCAN+rVV10, optB88-vdW and RPBE are single points on those structures. optB88-vdW is close kin to rev-vdW-DF2, so their agreement shows little. RPBE has no dispersion, so it binds large fragments too weakly, to the slab and to each other. A star marks what is adsorbed. Energies are electronic, with no zero-point energy unless they say so. PET-MAD ran with D3 dispersion. The slab is Mo64, with its lowest 32 atoms held, in a cell of 1.12 nm² by 22.5 Å, with a dipole correction. Its k-mesh is 2×2 shifted for structures and 3×3 for energies, which are extrapolated from a Gaussian smearing of 0.2 eV. Each energy had a search for lower electronic states. rev-vdW-DF2's also tested for a magnet, and the other methods have spin only where it found one. In a bond or a structure the slab's atoms are marked (s) and the layer's (l), and z is from the slab's highest atom under the layer alone. Atoms count as bonded within 1.22 times the sum of their covalent radii plus 0.1 Å, and hollows of different stacking aren't told apart. Wavenumbers are with the slab held still, so by the reduced mass the stretch of a bond to one of its atoms is too low, by up to about half where that atom is much the lighter. The layer is held still too, so the stretch of a heavy atom's bond to one of its light atoms can be several times too low. The layer's copies are spectators, and whatever the equation names is added to them. Every structure has that same count, which stay whole on the slab but are arranged anew, and its energy is taken against the layer alone, as its own search arranged it, which needn't be the lowest way. What is added can squeeze the spectators into the rest of a small cell, which can cost more than on a wide face at this coverage. Only a metal atom that is added, bare or in a complex, may bond to spectators, and not if one of its ligands is their like. Any other bond to one counts as another species, and so as another step. Whether such a layer would form, or last at a process's temperature, isn't tested here.", "the_layer_alone_in_rev-vdW-DF2": {"copies_by_their_bonds": {"O to 3 Mo": 9}}, "known_errors": ["Against 9 binding energies of H, O and small molecules on Ru, Rh and Ir, derived from measurements, the mean absolute error was 0.33 eV (29% of the mean size) in rev-vdW-DF2, 0.49 (43%) in r²SCAN+rVV10, 0.33 (29%) in optB88-vdW and 0.29 (25%) in RPBE. In rev-vdW-DF2, all of them were too strong. RPBE's error is mostly that of NH₃ and two alkanes, which it binds too weakly or not at all. In rev-vdW-DF2, 7 differences between them of over 0.2 eV (0.61 on average) were 25% off, and 100% had the right sign. So rev-vdW-DF2 missed our pass mark (0.2 eV and 25%, with differences under 50% off and 85% right in sign). Trends between faces are barely tested. No measured case had a halogen, a precursor or a large ligand, or was on Mo or a compound.", "That check is of clean faces. Among spectators only two values were checked, water's binding among O on Ru and CO's barrier to burning among O on Rh (with 0.44 of a layer, against the measured 0.5), and the mean absolute error was 0.18 eV (20% of the mean size) in rev-vdW-DF2, 0.33 (37%) in r²SCAN+rVV10, 0.18 (21%) in optB88-vdW and 0.27 (30%) in RPBE. These are too few for a pass.", "A lower arrangement may exist. A fragment that is no step's reactant has seldom had such a start.", "Of 161 random states and tops on covered faces, a search twice as long from another seed found one lower by over 0.1 eV for 29 (18%), by 1.12 eV at most, and only a higher one for 25. It found one for 1 of the 2 that had none.", "In 14 random cases with no spin in the narrower cells, VASP's r²SCAN+rVV10 gave the saddles' heights over their two ends within 0.008 eV of this program's on average (1.0% of their mean size), and 0.04 eV at worst."], "search": "The learned potential PET-MAD relaxed 72 starts, and then 64 changes to the lowest. Another learned potential relaxed the lowest again. DFT relaxed 5 of the proposed structures.", "reaction": "C2H4(g) → C2H4*", "its_energy_eV": {"covered": {"rev-vdW-DF2": -1.29, "r²SCAN+rVV10": -1.48, "optB88-vdW": -1.16, "RPBE": -0.31, "range": "1.17 eV, 110% of their mean size (0.32 eV without RPBE)", "signs": "agree"}, "clean": {"rev-vdW-DF2": -1.79, "r²SCAN+rVV10": -2.04, "optB88-vdW": -1.66, "RPBE": -0.95}}, "rise_from_the_clean_face_eV": {"rev-vdW-DF2": 0.5, "r²SCAN+rVV10": 0.55, "optB88-vdW": 0.5, "RPBE": 0.64, "range": "0.14 eV, 26% of their mean size (0.05 eV without RPBE)", "signs": "agree"}, "in_rev-vdW-DF2": {"bonded": "C to 2 Mo; C to 3 Mo", "bonded_on_the_clean_face": "C to 2 Mo; H to 1 Mo (×2); C to 3 Mo", "bonds_to_the_slab_Å": {"C1–Mo(s)": [2.2, 2.47], "C4–Mo(s)": [2.46, 2.49, 2.51]}, "own_bonds_Å": {"C1–H2": 1.1, "C1–H3": 1.11, "C1–C4": 1.5, "C4–H5": 1.1, "C4–H6": 1.12}, "bader_charge_e": -0.55, "bader_charges_e": {"C1": -0.36, "H2": 0.08, "H3": 0.03, "C4": -0.41, "H5": 0.08, "H6": 0.02}, "work_function_eV": {"the_layer_alone": 5.43, "with_it": 5.11}, "wavenumbers_cm-1": "152 228 264 316 447 575 611 859 921 1023 1037 1136 1357 1369 2790 2836 2985 3018", "to_the_nearest_spectators_Å": ["H3–O(l) 2.35", "H6–O(l) 2.43", "H5–O(l) 2.45"], "structure_Å": "C1 0.00 0.00 1.81; H2 -0.51 -0.73 2.45; H3 -0.36 1.02 2.10; C4 1.49 -0.09 1.71; H5 1.98 -0.85 2.34; H6 1.96 0.89 1.97; Mo(s) 0.16 -1.08 -0.10; Mo(s) -0.77 1.38 -0.09; Mo(s) 2.89 -1.10 -0.12; Mo(s) 2.14 1.39 -0.18; O(l) -0.34 3.09 0.99; O(l) 2.50 3.06 1.01; O(l) 2.63 -2.79 1.00"}, "run_times": ["a search for a fragment's layers with the learned potential PET-MAD (89 atoms): 1,288 s on 16 vCPUs (AMD EPYC).", "anneals by molecular dynamics, and relaxations with a learned potential, and not DFT (73 atoms): 126 s on one shared H100.", "relaxations with a learned potential, and not DFT, 2 runs (73 to 79 atoms): 1 s each on one shared H100.", "rev-vdW-DF2 relaxation of a slab in our DFT code, 10 runs (73 to 79 atoms): 36 to 189 s each on 16 vCPUs (AMD EPYC, Intel Xeon).", "rev-vdW-DF2 single point on a slab in our DFT code, with a search for lower electronic states, 4 runs (73 to 79 atoms): 18 to 372 s each on 16 vCPUs (AMD EPYC).", "a search for a fragment's poses with the learned potential PET-MAD (70 atoms): 62 s on 16 vCPUs (AMD EPYC).", "a search for a fragment's poses among spectators with the learned potential PET-MAD (79 atoms): 252 s on 16 vCPUs (Intel Xeon).", "r²SCAN+rVV10 single point on a slab in our DFT code, with a search for lower electronic states, 2 runs (73 to 79 atoms): 95 to 306 s each on 16 vCPUs (AMD EPYC, Intel Xeon).", "optB88-vdW single point on a slab in our DFT code, with a search for lower electronic states, 2 runs (73 to 79 atoms): 36 to 48 s each on 16 vCPUs (AMD EPYC).", "RPBE single point on a slab in our DFT code, with a search for lower electronic states, 2 runs (73 to 79 atoms): 32 to 45 s each on 16 vCPUs (AMD EPYC).", "rev-vdW-DF2 force constants of an adsorbate by finite differences in our DFT code (79 atoms): 1,682 s on 16 vCPUs (Intel Xeon)."]}